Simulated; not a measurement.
{"formula": "NbPd9In2", "space_group": "P4/mmm", "property": "relaxed structure and formation energy", "method": {"name": "r²SCAN", "program": "dft", "known_error": "On alloys and other crystals with few anions or none in our tests, it missed measured formation enthalpies by 0.05 eV per atom and volumes by 1.5% on average. Its competing phases and elements may have used any of our builds. Put on one zero, their energies agreed within 0.13 meV per atom in nine of ten, but about one magnetic run in fifty ended in another state."}, "notes": ["A learned potential took the relaxation's first steps, and DFT finished it. No distortion of lower symmetry was looked for, except any that an order of spins or orbitals brings, so the crystal may be unstable against one.", "The hull is built from a list of measured and predicted phases of these elements, in the same method. Most of those were relaxed by a learned potential and then loosely by DFT, which in a few left the potential's cell as it was.", "In our tests the cohesive energies of 22 transition metals missed by 0.4 eV per atom on average, and a compound carries its elements' errors in proportion.", "The states at the Fermi level are averaged over about 0.1 eV.", "A label such as Pd1 counts that element's sites, in the structure's order.", "The formation energy is relative to bcc Nb, fcc Pd (ferromagnetic in r²SCAN, unlike the real metal; the moments lower that metal by about 10 meV per Pd atom) and tetragonal In.", "Our list of phases has no other structure of this formula, so none was compared."], "values": {"formation_energy_eV_per_atom": -0.51, "energy_above_hull_meV_per_atom": 0, "cohesive_energy_eV_per_atom": 4.52, "band_gap_eV": 0.0, "states_at_fermi_level_per_eV_per_atom": 0.25, "unenhanced_sommerfeld_coefficient_mJ_per_K2_per_mol_of_atoms": 0.59, "density_g_per_cm3": 11.26, "volume_Å3_per_atom": 15.73, "magnetic_order": "none", "dimensions_of_bonding": 3, "is_polar": false, "nearest_neighbours_Å": {"Nb–Pd": 2.74, "Pd–Pd": 2.74, "Pd–In": 2.8}, "neighbours": {"Nb": "12 Pd (8 at 2.74 and 4 at 2.81 Å) [cuboctahedron]", "Pd1": "8 Pd at 2.74 Å and 4 Nb at 2.81 Å [cuboctahedron]", "Pd2": "4 In at 2.80 Å and 8 Pd (4 at 2.81 and 4 at 2.85 Å) [cuboctahedron]", "Pd3": "4 In at 2.81 Å and 8 Pd at 2.85 Å [cuboctahedron]", "Pd4": "2 Nb at 2.74 Å, 8 Pd (2 at 2.74, 4 at 2.81 and 2 at 2.85 Å) and 2 In at 2.90 Å [cuboctahedron]", "In": "12 Pd (4 at 2.80, 4 at 2.81 and 4 at 2.90 Å) [cuboctahedron]"}, "shortest_distances_of_other_pairs_Å": {"In–In": 3.96, "Nb–Nb": 3.97}, "lowest_mixture_of_other_formulas": [{"formula": "NbPd6In", "space_group": "P4/mmm", "share_of_atoms": 0.667, "formation_energy_eV_per_atom": -0.503, "structure_is_from": "OQMD"}, {"formula": "Pd3In", "space_group": "I4/mmm", "share_of_atoms": 0.333, "formation_energy_eV_per_atom": -0.503, "structure_is_from": "the Materials Project"}], "energy_above_that_mixture_meV_per_atom": -7}, "structure": {"cell": {"a": 3.968, "c": 11.992}, "sites": [["Nb", "1a", 0, 0, 0], ["Pd", "1c", 0.5, 0.5, 0], ["Pd", "2e", 0, 0.5, 0.5], ["Pd", "2h", 0.5, 0.5, 0.3292], ["Pd", "4i", 0, 0.5, 0.1582], ["In", "2g", 0, 0, 0.335]], "relaxed_in": "r²SCAN", "before_relaxation": {"source": "a calculated one from the Alexandria database", "space_group": "P4/mmm", "cell": {"a": 4.01, "c": 12.083}, "sites": [["Nb", "1a", 0, 0, 0], ["Pd", "1c", 0.5, 0.5, 0], ["Pd", "2e", 0, 0.5, 0.5], ["Pd", "2h", 0.5, 0.5, 0.3291], ["Pd", "4i", 0, 0.5, 0.1582], ["In", "2g", 0, 0, 0.3344]]}}, "notes_on_the_results": {"notes": ["The relaxed crystal is itself among the listed phases, one from Alexandria.", "No lower state came from starting with parallel or opposed spins."]}, "run_times": {"relaxation_and_ground_state": ["The learned potential PET-MAD, first guess at the structure, which DFT may not use (12 atoms): 10 s on 4 vCPUs (AMD EPYC).", "r²SCAN single point, 9 runs (12 atoms): from 13 s (50 k-points, spin-polarised) to 30 s (486 k-points) on 4 vCPUs (AMD EPYC), summing to 3.0 min.", "r²SCAN single point, 3 runs (24 atoms, spin-polarised, light settings): from 8 s (98 k-points) to 23 s (128 k-points) on 16 vCPUs (AMD EPYC), summing to 42 s.", "r²SCAN relaxation (12 atoms, 196 k-points, 5 steps): 9 s on 16 vCPUs (AMD EPYC).", "r²SCAN single point with band energies (12 atoms, 256 k-points, bands at 126 k-points): 12 s on 16 vCPUs (AMD EPYC).", "Together these used 29 vCPU-minutes."]}}